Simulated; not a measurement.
{"formula": "Y2Ag3SnTe6", "space_group": "C2/m", "property": "plasma frequency and Fermi velocity", "method": {"name": "r²SCAN+rVV10", "program": "The DFT code and BoltzTraP2 26.3.1", "known_error": "In our tests on 28 metals, its plasma frequencies missed the measured ones by 13% in the median and were mostly too high, most of all in the magnets Fe and FeSn, at 1.7 and 2.6 times the measured."}, "notes": ["BoltzTraP2 interpolated the bands from 205 irreducible k-points. The sums over the Fermi surface are at 300 K, without spin–orbit coupling. The plasma frequency is Drude's, unscreened. All electrons are taken to have one mean free path λ, which isn't calculated. Correlations that make electrons heavier are left out."], "structure": {"cell": {"a": 19.376, "b": 4.287, "c": 8.409, "beta": 100.97}, "sites": [["Ag", "2a", 0, 0, 0], ["Ag", "4i", 0.3098, 0, 0.6824], ["Y", "4i", 0.3275, 0, 0.1802], ["Sn", "2c", 0, 0, 0.5], ["Te", "4i", 0.1614, 0, 0.5553], ["Te", "4i", 0.1653, 0, 0.0787], ["Te", "4i", 0.4929, 0, 0.2351]], "relaxed_in": "r²SCAN+rVV10", "starting_structure": "a calculated one from the Alexandria database"}, "values": {"plasma_frequency_eV": 1.86, "rms_fermi_velocity_1e5_m_per_s": 4.48, "resistivity_times_mean_free_path_1e-16_ohm_m2": 67.8, "lowest_plasma_frequency_eV": 1.27, "highest_plasma_frequency_eV": 2.13, "resistivity_times_mean_free_path_along_best_axis_1e-16_ohm_m2": 53.5, "resistivity_times_mean_free_path_along_worst_axis_1e-16_ohm_m2": 127}, "ground_state": {"method": "r²SCAN+rVV10", "program": "dft", "energy_above_hull_meV_per_atom": 65, "magnetic_order": "none"}, "notes_on_the_results": {"notes": ["The plasma frequency is 2.13 eV along b, 2.05 along c and 1.27 normal to the bc plane, with a root mean square of 1.86. On their own k-mesh, these sums have 0.19 states per eV and atom at the Fermi level.", "The resistivity times λ is 53.5 × 10⁻¹⁶ Ω m² along c, 56.4 along b and 127 normal to the bc plane, with a harmonic mean of 67.8."]}, "run_times": {"this_property": ["r²SCAN+rVV10 single point with band energies, 3 runs (12 atoms, 144 k-points): from 20 s (bands at 69 k-points) to 67 s (bands at 320 k-points) on 16 vCPUs (Intel Xeon), summing to 2.1 min.", "BoltzTraP2, band interpolation and Boltzmann transport, 2 runs (12 atoms, 4 bands): 2 s (69 irreducible k-points) and 2 s (205 irreducible k-points) on 4 vCPUs (AMD EPYC).", "Together these used 34 vCPU-minutes."]}}